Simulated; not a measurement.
{"formula": "AcBr3", "space_group": "P6_3/m", "property": "relaxed structure and formation energy", "method": {"name": "r²SCAN+rVV10", "program": "dft", "known_error": "On compounds with a large volume per atom in our tests, it missed measured formation enthalpies by 0.06 eV per atom and volumes by 1.7% on average."}, "notes": ["A learned potential took the relaxation's first steps, and DFT finished it. No distortion of lower symmetry was looked for, except any that an order of spins or orbitals brings, so the crystal may be unstable against one.", "The values with spin–orbit coupling rest on a further run, with no atom moved. All the others leave it out.", "The hull is built from a list of measured and predicted phases of these elements, in the same method. Most of those were relaxed by a learned potential and then loosely by DFT, which in a few left the potential's cell as it was.", "The formation energy is relative to fcc Ac and solid Br₂.", "Actinium has no stable isotope, so this crystal is radioactive.", "The gap of a halide in r²SCAN+rVV10 is typically 25 to 35% too narrow, by our tests.", "With spin–orbit coupling a gap in r²SCAN+rVV10 is usually too narrow, so it needn't be nearer the real one than the gap without."], "values": {"formation_energy_eV_per_atom": -2.394, "energy_above_hull_meV_per_atom": 0, "cohesive_energy_eV_per_atom": 4.46, "band_gap_eV": 4.54, "gap_is_direct": true, "least_direct_gap_eV": 4.54, "density_g_per_cm3": 5.82, "volume_Å3_per_atom": 33.27, "magnetic_order": "none", "formation_energy_with_spin_orbit_eV_per_atom": -2.385, "band_gap_with_spin_orbit_eV": 4.34, "least_direct_gap_with_spin_orbit_eV": 4.34, "dimensions_of_bonding": 3, "is_polar": false, "nearest_neighbours_Å": {"Ac–Br": 3.2}, "neighbours": {"Ac": "9 Br (6 at 3.20 and 3 at 3.21 Å) [AcBr₉ tricapped trigonal prism]", "Br": "3 Ac (2 at 3.20 and 1 at 3.21 Å)"}, "lowest_mixture_of_other_formulas": [{"formula": "Ac2Br5", "space_group": "P2_1/m", "share_of_atoms": 0.875, "formation_energy_eV_per_atom": -2.242, "structure_is_by_analogy": true}, {"formula": "Br2", "share_of_atoms": 0.125}], "energy_above_that_mixture_meV_per_atom": -432}, "measured": ["Measured at an unlisted temperature: a = 8.070 Å and c = 4.690 Å (Zachariasen, Acta Crystallographica, 1948; COD 2310013). The relaxed volume is 0.6% larger. In the measured cell, the relaxed fractional coordinates put every atom within 0.06 Å of its measured place.", "Measured: density 5.85 g/cm³ (printed as specific gravity).", "Measured: density 5.85 g/cm³ (298 K).", "Measured: volume 33.06 Å³/atom (diffraction)."], "structure": {"cell": {"a": 8.08, "c": 4.707}, "sites": [["Ac", "2c", "1/3", "2/3", 0.25], ["Br", "6h", 0.3826, 0.0857, 0.25]], "relaxed_in": "r²SCAN+rVV10", "before_relaxation": {"source": "a measured one from the Crystallography Open Database", "space_group": "P6_3/m", "cell": {"a": 8.07, "c": 4.69}, "sites": [["Ac", "2c", "1/3", "2/3", 0.25], ["Br", "6h", 0.375, 0.083, 0.25]]}}, "notes_on_the_results": {"notes": ["Through its 9 Br, Ac shares faces with 2 Ac, and edges with 6 Ac.", "Only estimates put some other structures of this formula higher, so one may still be lower. They rest partly on a stored DFT result in the DFT code's r²SCAN+D4, shifted by a fit to the scale of the DFT code's r²SCAN+rVV10, and partly on a structure that a learned potential relaxed, and DFT didn't. The nearest are in space groups Cmcm and C2/m, and are estimated to lie about 40 and 150 meV per atom higher.", "The relaxed crystal is itself among the listed phases, one from the Materials Project, and the Materials Project or the COD lists a sample in its space group.", "No moments survive from a start with parallel spins.", "The band gap is direct, at Γ."]}, "run_times": {"relaxation_and_ground_state": ["r²SCAN+rVV10 single point, 3 runs (8 atoms): from 13 s (45 k-points) to 26 s (45 k-points, spin-polarised) on 4 vCPUs (AMD EPYC), summing to 57 s.", "r²SCAN+rVV10 relaxation (8 atoms, 45 k-points, 7 steps): 69 s on 4 vCPUs (AMD EPYC).", "r²SCAN+rVV10 single point with band energies, 2 runs (8 atoms, 45 k-points): 15 s (bands at 10 k-points) and 21 s (bands at 57 k-points) on 4 vCPUs (AMD EPYC).", "r²SCAN+rVV10+SOC single point with band energies, 2 runs (8 atoms, 45 k-points): 24 s (bands at 7 k-points) and 59 s (with a search for the band edges over many further k-points) on 16 vCPUs (AMD EPYC).", "Together these used 33 vCPU-minutes."]}}